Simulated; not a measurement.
{"formula": "Li6PS5I", "space_group": "Cc", "property": "relaxed structure and formation energy", "method": {"name": "r²SCAN", "program": "dft", "known_error": "On compounds other than oxides and halides in our tests, it missed measured formation enthalpies by 0.06 eV per atom and volumes by 1.6% on average. Its competing phases and elements may have used any of our builds. Put on one zero, their energies agreed within 0.13 meV per atom in nine of ten, but about one magnetic run in fifty ended in another state."}, "notes": ["The values with spin–orbit coupling rest on a further run, with no atom moved. All the others leave it out.", "The hull is built from a list of measured and predicted phases of these elements, in the same method. Most of those were relaxed by a learned potential and then loosely by DFT, which in a few left the potential's cell as it was.", "A label such as Li1 counts that element's sites, in the structure's order.", "The gap in r²SCAN is typically 20 to 30% too narrow, by our tests."], "caution": "Some of these results are doubtful; see the notes after them.", "structure": {"cell": {"a": 12.497, "b": 7.227, "c": 12.294, "beta": 109.38}, "sites": [["Li", "4a", 0.0223, -0.0108, 0.001], ["Li", "4a", 0, 0.4906, 0.5], ["Li", "4a", 0.194, 0.0618, 0.2673], ["Li", "4a", 0.1922, 0.4533, 0.2646], ["Li", "4a", 0.2048, 0.3162, 0.0106], ["Li", "4a", 0.4194, 0.2504, 0.6729], ["P", "4a", 0.4572, 0.2546, 0.2397], ["S", "4a", 0.0841, 0.2554, 0.1168], ["S", "4a", 0.1314, 0.2433, 0.8025], ["S", "4a", 0.3973, 0.0197, 0.2933], ["S", "4a", 0.3981, 0.4864, 0.2972], ["S", "4a", 0.405, 0.2591, 0.063], ["I", "4a", 0.2015, 0.266, 0.4827]], "relaxed_in": "r²SCAN", "before_relaxation": {"source": "a calculated one from the Materials Project", "space_group": "Cc", "cell": {"a": 12.627, "b": 7.292, "c": 12.398, "beta": 109.48}, "sites": [["Li", "4a", 0, 0.0067, 0], ["Li", "4a", 0.0268, 0.4779, 0.5079], ["Li", "4a", 0.2026, 0.0376, 0.2527], ["Li", "4a", 0.2039, 0.4335, 0.2718], ["Li", "4a", 0.2098, 0.2842, 0.0072], ["Li", "4a", 0.4297, 0.2402, 0.6772], ["P", "4a", 0.4658, 0.2453, 0.2395], ["S", "4a", 0.0917, 0.2504, 0.1175], ["S", "4a", 0.1386, 0.2582, 0.7977], ["S", "4a", 0.4085, 0.0162, 0.3003], ["S", "4a", 0.4076, 0.4812, 0.2931], ["S", "4a", 0.4107, 0.2444, 0.0632], ["I", "4a", 0.2136, 0.2628, 0.4857]]}}, "values": {"formation_energy_eV_per_atom": -1.23, "energy_above_hull_meV_per_atom": 0, "cohesive_energy_eV_per_atom": 3.45, "band_gap_eV": 2.72, "gap_is_direct": true, "least_direct_gap_eV": 2.72, "density_g_per_cm3": 2.28, "volume_Å3_per_atom": 20.14, "magnetic_order": "none", "formation_energy_with_spin_orbit_eV_per_atom": -1.228, "band_gap_with_spin_orbit_eV": 2.63, "least_direct_gap_with_spin_orbit_eV": 2.63, "dimensions_of_bonding": 3, "is_polar": true, "nearest_neighbours_Å": {"P–S": 2.05, "Li–S": 2.34, "Li–I": 2.94}, "neighbours": {"Li1 and Li6": "3 S at 2.37 to 2.52 Å and 1 I at 2.94 to 2.97 Å [LiS₃I tetrahedron, angles 97 to 121°]", "Li2, Li3, Li4 and Li5": "3 S at 2.34 to 2.48 Å, 1 Li at 2.83 to 2.88 Å and 1 I at 2.97 to 3.06 Å [LiS₃I, with angles of 96 to 129°]", "P": "4 S (3 at 2.05 and 1 at 2.06 Å)", "S1": "6 Li at 2.34 to 2.38 Å", "S2, S3, S4 and S5": "1 P at 2.05 to 2.06 Å and 3 Li at 2.40 to 2.52 Å", "I": "6 Li at 2.94 to 3.06 Å"}, "lowest_mixture_of_other_formulas": [{"formula": "Li3PS4", "space_group": "Pmn2_1", "share_of_atoms": 0.615, "formation_energy_eV_per_atom": -1.08, "structure_is_from": "OQMD"}, {"formula": "Li2S", "space_group": "Fm-3m", "share_of_atoms": 0.231, "formation_energy_eV_per_atom": -1.511, "structure_is_from": "the Materials Project"}, {"formula": "LiI", "space_group": "P6_3mc", "share_of_atoms": 0.154, "formation_energy_eV_per_atom": -1.39, "structure_is_from": "the Materials Project"}], "energy_above_that_mixture_meV_per_atom": -3}, "measured": ["Measured on Li6PS5I (F-43m): band gap 3.91 eV (powder, UV-vis diffuse reflectance)."], "notes_on_the_results": {"notes": ["DFT reaches this structure both by itself and after a learned potential has taken the relaxation's first steps. No distortion of lower symmetry was looked for, except any that an order of spins or orbitals brings, so the crystal may be unstable against one.", "Through their 3 S and 1 I, Li1 and Li3 each share an edge with 1 Li, and corners with 12 Li (Li–S/I–Li 88 to 165°) and 2 P. Through their 3 S and 1 I, Li2, Li4 and Li5 each share edges with 2 Li, and corners with 10 Li (Li–S/I–Li 86 to 165°) and 2 P. Through its 3 S and 1 I, Li6 shares corners with 14 Li (Li–S/I–Li 86 to 161°) and 2 P. Through its 4 S, P shares corners with 12 Li.", "The formation energy is relative to bcc Li, black P (measured enthalpies usually start from red P or else from white P, which lies higher), orthorhombic S₈ and solid I₂.", "The competing phase LiI in space group P6_3mc has its ions in tetrahedra, and isn't the usual form, which is rock salt.", "Learned potentials relaxed some other structures of this formula and put them higher, and DFT didn't calculate them, so one may still be lower.", "No moments survive from a start with parallel spins.", "The band gap is direct, at Γ."]}, "run_times": {"relaxation_and_ground_state": ["The learned potential PET-MAD, first guess at the structure, which DFT may not use (26 atoms): 20 s on 4 vCPUs (AMD EPYC).", "r²SCAN single point, 3 runs (26 atoms): from 13 s (24 k-points, spin-polarised) to 16 s (75 k-points) on 16 vCPUs (AMD EPYC), summing to 43 s.", "r²SCAN single point (26 atoms, 15 k-points): 15 s on 4 vCPUs (AMD EPYC).", "r²SCAN relaxation, 2 runs (26 atoms, 5 steps): 13 s (15 k-points) and 18 s (24 k-points) on 16 vCPUs (AMD EPYC).", "r²SCAN single point with band energies (26 atoms, 24 k-points, bands at 52 k-points): 21 s on 16 vCPUs (AMD EPYC).", "r²SCAN single point with band energies (26 atoms, 24 k-points, bands at 5 k-points): 26 s on 4 vCPUs (AMD EPYC).", "r²SCAN+SOC single point with band energies (26 atoms, 15 k-points, bands at 9 k-points): 24 s on 16 vCPUs (AMD EPYC).", "Together these used 36 vCPU-minutes."]}}